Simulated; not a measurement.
{"material": "amorphous B₀.₆Zn₀.₄O₁.₃ on 4H-SiC", "family": "amorphous insulators on GaN and silicon carbide", "design": {"channel": "4H-SiC", "host": "B", "guest": "Zn", "share": 0.4, "nitrogen": 0}, "what": "one periodic stack of amorphous B₀.₆Zn₀.₄O₁.₃ and 4H-SiC(0001), with two interfaces", "formula": "Zn21B32C120H24O81Si120", "method": "Quenched from the melt with the learned potential PET-MAD, and partly relaxed in r²SCAN with the channel's inner planes held. The barriers use this stack's line-up, HSE06 edges for the channel, and dielectric-dependent PBE0 edges for the vibrating glass. The channel is two mirrored halves, whose backs are capped with hydrogen and face each other across a gap.", "check_against_measurements": {"summary": "Barriers for holes were compared with 18 photoemission values from three groups, mostly of simple oxides on GaN. A change of insulator within one group's values was 0.63 eV off, against 1.03 eV for predicting no change, but among the metal oxides alone it was hardly better than predicting no change. Barriers for electrons failed the same check (1.6 eV off, no better than no change), and oxynitrides, the interface's own dipole and the other properties are unchecked.", "properties": {"barrier for holes": {"bar": "missed, with an error in a change of 0.63 eV, where 0.5 was allowed and predicting no change gives 1.03", "least_change_taken_as_resolved": "0.65 eV"}}, "failed": {"barrier for electrons": "an error in a change of 1.63 eV, against a bar of 0.50 and 1.60 for predicting no change"}}, "known_limit": "Against 12 measured cases on GaN and SiC, ten of this method's conduction edges were within about 0.8 eV, as often high as low. MgO's was about 3 eV too low, and that of an oxide of Al and Ti 1.5 eV too high. So a change in the barrier for electrons between insulators was no better than predicting none.", "caveats": ["By our own rule, a cell is partly crystallised if its cations' strongest Bragg peak is over half a perfect crystal's. Glassy ones have 0.15 to 0.4 of it, and some lie between.", "The hybrid's gaps of these glasses can miss those of real films by about 2 eV either way. Silica's is 9.9 eV against a measured 8.9 (Afanas'ev and Stesmans, 2000), and MgO's barriers on GaN are 2.3 eV for holes and 0.1 for electrons, against a measured 1.2 and 2.8 (Supardan and colleagues, 2019)."], "quench_ps": 14.4, "partly_crystallised": false, "strongest_bragg_peak_of_the_cations": 0.149, "barriers_ev": {"electrons": 0.426, "holes": 3.311}, "r2scan_gap_at_one_k_point_ev": 2.397, "largest_force_left_ev_angstrom": 0.332, "structure_from_learned_potential": {"lattice_angstrom": [[9.228, 5.328, 0.0], [-9.228, 5.328, 0.0], [0.0, 0.0, 46.641]], "sites_fractional": [["Si", 0.999, 0.5044, 0.5874], ["Si", 0.1648, 0.834, 0.5892], ["Si", 0.9921, 0.9972, 0.5879], ["Si", 0.1659, 0.3393, 0.5869], ["Si", 0.331, 0.6629, 0.5868], ["Si", 0.3339, 0.1699, 0.587], ["Si", 0.4944, 0.4917, 0.5871], ["Si", 0.6677, 0.8364, 0.5872], ["Si", 0.5017, 0.0028, 0.5875], ["Si", 0.6672, 0.3351, 0.5875], ["Si", 0.8317, 0.6673, 0.5884], ["Si", 0.8335, 0.1713, 0.5872], ["C", 0.1672, 0.6691, 0.5742], ["C", 0.3323, 0.0008, 0.5751], ["C", 0.1619, 0.1667, 0.5755], ["C", 0.3338, 0.4994, 0.5729], ["C", 0.4987, 0.8329, 0.575], ["C", 0.4999, 0.3322, 0.5727], ["C", 0.6627, 0.6647, 0.5752], ["C", 0.8317, 0.003, 0.5735], ["C", 0.6668, 0.1682, 0.5738], ["C", 0.8332, 0.5029, 0.5739], ["C", 0.9984, 0.8341, 0.5747], ["C", 0.9993, 0.3372, 0.5739], ["Si", 0.1665, 0.6672, 0.5338], ["Si", 0.3331, 0.0, 0.5341], ["Si", 0.1654, 0.1664, 0.5341], ["Si", 0.3336, 0.4998, 0.5331], ["Si", 0.4998, 0.8332, 0.5338], ["Si", 0.5003, 0.3332, 0.5331], ["Si", 0.6658, 0.6658, 0.534], ["Si", 0.8332, 0.0007, 0.5334], ["Si", 0.6666, 0.167, 0.5336], ["Si", 0.8334, 0.5008, 0.5337], ["Si", 0.9998, 0.8332, 0.534], ["Si", 0.9998, 0.3342, 0.5335], ["C", 0.1667, 0.5, 0.5202], ["C", 0.3333, 0.8333, 0.5202], ["C", 0.1667, 1.0, 0.5202], ["C", 0.3333, 0.3333, 0.5202], ["C", 0.5, 0.6667, 0.5202], ["C", 0.5, 0.1667, 0.5202], ["C", 0.6667, 0.5, 0.5202], ["C", 0.8333, 0.8333, 0.5202], ["C", 0.6667, 1.0, 0.5202], ["C", 0.8333, 0.3333, 0.5202], ["C", 0.0, 0.6667, 0.5202], ["C", 0.0, 0.1667, 0.5202], ["Si", 0.1667, 0.5, 0.4796], ["Si", 0.3333, 0.8333, 0.4796], ["Si", 0.1667, 1.0, 0.4796], ["Si", 0.3333, 0.3333, 0.4796], ["Si", 0.5, 0.6667, 0.4796], ["Si", 0.5, 0.1667, 0.4796], ["Si", 0.6667, 0.5, 0.4796], ["Si", 0.8333, 0.8333, 0.4796], ["Si", 0.6667, 1.0, 0.4796], ["Si", 0.8333, 0.3333, 0.4796], ["Si", 0.0, 0.6667, 0.4796], ["Si", 0.0, 0.1667, 0.4796], ["C", 0.1667, 0.6667, 0.4661], ["C", 0.3333, 0.0, 0.4661], ["C", 0.1667, 0.1667, 0.4661], ["C", 0.3333, 0.5, 0.4661], ["C", 0.5, 0.8333, 0.4661], ["C", 0.5, 0.3333, 0.4661], ["C", 0.6667, 0.6667, 0.4661], ["C", 0.8333, 0.0, 0.4661], ["C", 0.6667, 0.1667, 0.4661], ["C", 0.8333, 0.5, 0.4661], ["C", 0.0, 0.8333, 0.4661], ["C", 0.0, 0.3333, 0.4661], ["Si", 0.1667, 0.6667, 0.4256], ["Si", 0.3333, 0.0, 0.4256], ["Si", 0.1667, 0.1667, 0.4256], ["Si", 0.3333, 0.5, 0.4256], ["Si", 0.5, 0.8333, 0.4256], ["Si", 0.5, 0.3333, 0.4256], ["Si", 0.6667, 0.6667, 0.4256], ["Si", 0.8333, 0.0, 0.4256], ["Si", 0.6667, 0.1667, 0.4256], ["Si", 0.8333, 0.5, 0.4256], ["Si", 0.0, 0.8333, 0.4256], ["Si", 0.0, 0.3333, 0.4256], ["C", 1.0, 0.5, 0.4122], ["C", 0.1667, 0.8333, 0.4122], ["C", 0.0, 0.0, 0.4122], ["C", 0.1667, 0.3333, 0.4122], ["C", 0.3333, 0.6667, 0.4122], ["C", 0.3333, 0.1667, 0.4122], ["C", 0.5, 0.5, 0.4122], ["C", 0.6667, 0.8333, 0.4122], ["C", 0.5, 1.0, 0.4122], ["C", 0.6667, 0.3333, 0.4122], ["C", 0.8333, 0.6667, 0.4122], ["C", 0.8333, 0.1667, 0.4122], ["Si", 1.0, 0.5, 0.3716], ["Si", 0.1667, 0.8333, 0.3716], ["Si", 0.0, 0.0, 0.3716], ["Si", 0.1667, 0.3333, 0.3716], ["Si", 0.3333, 0.6667, 0.3716], ["Si", 0.3333, 0.1667, 0.3716], ["Si", 0.5, 0.5, 0.3716], ["Si", 0.6667, 0.8333, 0.3716], ["Si", 0.5, 1.0, 0.3716], ["Si", 0.6667, 0.3333, 0.3716], ["Si", 0.8333, 0.6667, 0.3716], ["Si", 0.8333, 0.1667, 0.3716], ["C", 0.1667, 0.6667, 0.3581], ["C", 0.3333, 0.0, 0.3581], ["C", 0.1667, 0.1667, 0.3581], ["C", 0.3333, 0.5, 0.3581], ["C", 0.5, 0.8333, 0.3581], ["C", 0.5, 0.3333, 0.3581], ["C", 0.6667, 0.6667, 0.3581], ["C", 0.8333, 0.0, 0.3581], ["C", 0.6667, 0.1667, 0.3581], ["C", 0.8333, 0.5, 0.3581], ["C", 0.0, 0.8333, 0.3581], ["C", 0.0, 0.3333, 0.3581], ["H", 0.1667, 0.6667, 0.3352], ["H", 0.3333, 0.0, 0.3352], ["H", 0.1667, 0.1667, 0.3352], ["H", 0.3333, 0.5, 0.3352], ["H", 0.5, 0.8333, 0.3352], ["H", 0.5, 0.3333, 0.3352], ["H", 0.6667, 0.6667, 0.3352], ["H", 0.8333, 0.0, 0.3352], ["H", 0.6667, 0.1667, 0.3352], ["H", 0.8333, 0.5, 0.3352], ["H", 0.0, 0.8333, 0.3352], ["H", 0.0, 0.3333, 0.3352], ["Si", 0.0069, 0.5048, 0.9978], ["Si", 0.1739, 0.8379, 0.0013], ["Si", 0.0013, 0.0004, 0.9999], ["Si", 0.1742, 0.3372, 0.9999], ["Si", 0.3334, 0.6667, 0.001], ["Si", 0.3382, 0.1647, 0.0015], ["Si", 0.497, 0.4996, 0.0002], ["Si", 0.6676, 0.8372, 0.9982], ["Si", 0.5012, 0.003, 0.0016], ["Si", 0.6741, 0.3436, 0.9986], ["Si", 0.8347, 0.6644, 0.9997], ["Si", 0.8379, 0.1696, 0.9974], ["C", 0.1692, 0.6695, 0.0139], ["C", 0.3372, 0.002, 0.0161], ["C", 0.1701, 0.1672, 0.0129], ["C", 0.3352, 0.5019, 0.0149], ["C", 0.5026, 0.8356, 0.0133], ["C", 0.5033, 0.3354, 0.0129], ["C", 0.6672, 0.6682, 0.0119], ["C", 0.8347, 0.0009, 0.0128], ["C", 0.6706, 0.1724, 0.0117], ["C", 0.839, 0.5024, 0.0136], ["C", 0.0016, 0.8331, 0.0126], ["C", 0.0048, 0.3355, 0.012], ["Si", 0.1666, 0.6667, 0.054], ["Si", 0.334, 0.0001, 0.0552], ["Si", 0.1669, 0.1668, 0.0538], ["Si", 0.3333, 0.5002, 0.0545], ["Si", 0.5007, 0.8337, 0.0539], ["Si", 0.5009, 0.3338, 0.0538], ["Si", 0.6667, 0.6672, 0.0533], ["Si", 0.8333, 0.0002, 0.0533], ["Si", 0.6679, 0.1684, 0.0531], ["Si", 0.8346, 0.5002, 0.0537], ["Si", 0.9999, 0.8328, 0.0536], ["Si", 0.0007, 0.3337, 0.053], ["C", 0.1667, 0.5, 0.0674], ["C", 0.3333, 0.8333, 0.0674], ["C", 0.1667, 1.0, 0.0674], ["C", 0.3333, 0.3333, 0.0674], ["C", 0.5, 0.6667, 0.0674], ["C", 0.5, 0.1667, 0.0674], ["C", 0.6667, 0.5, 0.0674], ["C", 0.8333, 0.8333, 0.0674], ["C", 0.6667, 1.0, 0.0674], ["C", 0.8333, 0.3333, 0.0674], ["C", 0.0, 0.6667, 0.0674], ["C", 0.0, 0.1667, 0.0674], ["Si", 0.1667, 0.5, 0.108], ["Si", 0.3333, 0.8333, 0.108], ["Si", 0.1667, 1.0, 0.108], ["Si", 0.3333, 0.3333, 0.108], ["Si", 0.5, 0.6667, 0.108], ["Si", 0.5, 0.1667, 0.108], ["Si", 0.6667, 0.5, 0.108], ["Si", 0.8333, 0.8333, 0.108], ["Si", 0.6667, 1.0, 0.108], ["Si", 0.8333, 0.3333, 0.108], ["Si", 0.0, 0.6667, 0.108], ["Si", 0.0, 0.1667, 0.108], ["C", 0.1667, 0.6667, 0.1215], ["C", 0.3333, 0.0, 0.1215], ["C", 0.1667, 0.1667, 0.1215], ["C", 0.3333, 0.5, 0.1215], ["C", 0.5, 0.8333, 0.1215], ["C", 0.5, 0.3333, 0.1215], ["C", 0.6667, 0.6667, 0.1215], ["C", 0.8333, 0.0, 0.1215], ["C", 0.6667, 0.1667, 0.1215], ["C", 0.8333, 0.5, 0.1215], ["C", 0.0, 0.8333, 0.1215], ["C", 0.0, 0.3333, 0.1215], ["Si", 0.1667, 0.6667, 0.162], ["Si", 0.3333, 0.0, 0.162], ["Si", 0.1667, 0.1667, 0.162], ["Si", 0.3333, 0.5, 0.162], ["Si", 0.5, 0.8333, 0.162], ["Si", 0.5, 0.3333, 0.162], ["Si", 0.6667, 0.6667, 0.162], ["Si", 0.8333, 0.0, 0.162], ["Si", 0.6667, 0.1667, 0.162], ["Si", 0.8333, 0.5, 0.162], ["Si", 0.0, 0.8333, 0.162], ["Si", 0.0, 0.3333, 0.162], ["C", 1.0, 0.5, 0.1753], ["C", 0.1667, 0.8333, 0.1753], ["C", 0.0, 0.0, 0.1753], ["C", 0.1667, 0.3333, 0.1753], ["C", 0.3333, 0.6667, 0.1753], ["C", 0.3333, 0.1667, 0.1753], ["C", 0.5, 0.5, 0.1753], ["C", 0.6667, 0.8333, 0.1753], ["C", 0.5, 1.0, 0.1753], ["C", 0.6667, 0.3333, 0.1753], ["C", 0.8333, 0.6667, 0.1753], ["C", 0.8333, 0.1667, 0.1753], ["Si", 1.0, 0.5, 0.2159], ["Si", 0.1667, 0.8333, 0.2159], ["Si", 0.0, 0.0, 0.2159], ["Si", 0.1667, 0.3333, 0.2159], ["Si", 0.3333, 0.6667, 0.2159], ["Si", 0.3333, 0.1667, 0.2159], ["Si", 0.5, 0.5, 0.2159], ["Si", 0.6667, 0.8333, 0.2159], ["Si", 0.5, 1.0, 0.2159], ["Si", 0.6667, 0.3333, 0.2159], ["Si", 0.8333, 0.6667, 0.2159], ["Si", 0.8333, 0.1667, 0.2159], ["C", 0.1667, 0.6667, 0.2295], ["C", 0.3333, 0.0, 0.2295], ["C", 0.1667, 0.1667, 0.2295], ["C", 0.3333, 0.5, 0.2295], ["C", 0.5, 0.8333, 0.2295], ["C", 0.5, 0.3333, 0.2295], ["C", 0.6667, 0.6667, 0.2295], ["C", 0.8333, 0.0, 0.2295], ["C", 0.6667, 0.1667, 0.2295], ["C", 0.8333, 0.5, 0.2295], ["C", 0.0, 0.8333, 0.2295], ["C", 0.0, 0.3333, 0.2295], ["H", 0.1667, 0.6667, 0.2524], ["H", 0.3333, 0.0, 0.2524], ["H", 0.1667, 0.1667, 0.2524], ["H", 0.3333, 0.5, 0.2524], ["H", 0.5, 0.8333, 0.2524], ["H", 0.5, 0.3333, 0.2524], ["H", 0.6667, 0.6667, 0.2524], ["H", 0.8333, 0.0, 0.2524], ["H", 0.6667, 0.1667, 0.2524], ["H", 0.8333, 0.5, 0.2524], ["H", 0.0, 0.8333, 0.2524], ["H", 0.0, 0.3333, 0.2524], ["O", 0.5868, 0.726, 0.7535], ["B", 0.7087, 0.7773, 0.8739], ["B", 0.9504, 0.4913, 0.6494], ["O", 0.8146, 0.8602, 0.6648], ["O", 0.1401, 0.3369, 0.8646], ["O", 0.0177, 0.5043, 0.8254], ["O", 0.8632, 0.0784, 0.6895], ["O", 0.8034, 0.8319, 0.8516], ["O", 0.2852, 0.9869, 0.8226], ["O", 0.456, 0.5812, 0.8559], ["O", 0.2733, 0.7756, 0.8029], ["O", 0.3293, 0.9996, 0.9261], ["O", 0.4986, 0.5124, 0.7834], ["Zn", 0.0889, 0.6234, 0.7147], ["Zn", 0.2553, 0.8392, 0.6586], ["O", 0.7202, 0.8426, 0.711], ["Zn", 0.4301, 0.7611, 0.7329], ["O", 0.7473, 0.2124, 0.7953], ["O", 0.3362, 0.4787, 0.9238], ["B", 0.5472, 0.0363, 0.6499], ["Zn", 0.1704, 0.5668, 0.9369], ["O", 0.3392, 0.1903, 0.6216], ["O", 0.8143, 0.6613, 0.7173], ["B", 0.2512, 0.5026, 0.6357], ["O", 0.0302, 0.0393, 0.8605], ["B", 0.0529, 0.7538, 0.8816], ["Zn", 0.0068, 0.1582, 0.7188], ["O", 0.5998, 0.8129, 0.8755], ["O", 0.2088, 0.3517, 0.9649], ["O", 0.339, 0.1223, 0.708], ["O", 0.9556, 0.9726, 0.6231], ["B", 0.5322, 0.5736, 0.7564], ["O", 0.6266, 0.4669, 0.6819], ["B", 0.6831, 0.0558, 0.739], ["O", 0.6246, 0.2937, 0.8239], ["O", 0.5205, 0.1907, 0.7776], ["B", 0.8051, 0.9371, 0.689], ["B", 0.3798, 0.3145, 0.6375], ["O", 0.4263, 0.6499, 0.6999], ["O", 0.8249, 0.6711, 0.6235], ["B", 0.8998, 0.7567, 0.737], ["O", 0.1797, 0.3715, 0.6215], ["O", 0.6918, 0.6641, 0.892], ["O", 0.4164, 0.7764, 0.8419], ["B", 0.2311, 0.9453, 0.8497], ["O", 0.2326, 0.687, 0.6857], ["Zn", 0.4349, 0.3303, 0.6996], ["O", 0.1548, 0.8321, 0.6239], ["B", 0.908, 0.966, 0.8418], ["O", 0.2564, 0.501, 0.6644], ["Zn", 0.1599, 0.0436, 0.9418], ["O", 0.0905, 0.49, 0.8986], ["B", 0.1892, 0.0305, 0.6998], ["O", 0.1222, 0.8108, 0.8556], ["O", 0.0658, 0.3252, 0.8035], ["Zn", 0.4464, 0.2415, 0.8421], ["O", 0.3225, 0.2804, 0.8179], ["B", 0.7563, 0.5131, 0.95], ["O", 0.6913, 0.8536, 0.6223], ["B", 0.0255, 0.0498, 0.8903], ["O", 0.3331, 0.6594, 0.9663], ["O", 0.4731, 0.9953, 0.9661], ["B", 0.6245, 0.2229, 0.797], ["O", 0.7404, 0.2004, 0.7325], ["Zn", 0.8002, 0.4904, 0.6991], ["B", 0.2943, 0.1613, 0.8858], ["O", 0.4724, 0.4858, 0.9651], ["O", 0.4481, 0.962, 0.6703], ["O", 0.8211, 0.6436, 0.9644], ["B", 0.1162, 0.4132, 0.882], ["Zn", 0.4846, 0.8239, 0.9452], ["O", 0.2561, 0.5591, 0.8157], ["B", 0.3143, 0.7061, 0.8212], ["O", 0.9487, 0.5937, 0.6669], ["O", 0.2432, 0.7486, 0.7437], ["O", 0.0344, 0.7604, 0.7404], ["O", 0.4748, 0.4566, 0.6227], ["B", 0.4865, 0.7219, 0.8581], ["O", 0.6865, 0.3807, 0.9636], ["B", 0.3419, 0.4424, 0.9513], ["Zn", 0.6162, 0.6295, 0.7014], ["Zn", 0.6717, 0.4944, 0.6424], ["O", 0.9997, 0.9984, 0.9647], ["O", 0.9855, 0.2801, 0.7455], ["O", 0.3034, 0.058, 0.8689], ["Zn", 0.8925, 0.1568, 0.7841], ["O", 0.8943, 0.3544, 0.6605], ["Zn", 0.9874, 0.7921, 0.6531], ["B", 0.2687, 0.8574, 0.9158], ["O", 0.5423, 0.9688, 0.732], ["B", 0.1675, 0.8112, 0.7534], ["O", 0.8377, 0.1639, 0.9632], ["O", 0.0168, 0.5187, 0.9637], ["B", 0.3101, 0.616, 0.683], ["O", 0.6612, 0.8492, 0.9627], ["O", 0.2103, 0.9151, 0.7747], ["O", 0.0932, 0.051, 0.7141], ["B", 0.8047, 0.2272, 0.6465], ["O", 0.2072, 0.8729, 0.9668], ["O", 0.1486, 0.9172, 0.6807], ["Zn", 0.121, 0.2141, 0.8292], ["O", 0.3441, 0.3097, 0.6642], ["O", 0.856, 0.837, 0.7525], ["O", 0.842, 0.182, 0.622], ["B", 0.3462, 0.0011, 0.9571], ["B", 0.7358, 0.8505, 0.743], ["O", 0.126, 0.7991, 0.9066], ["O", 0.3199, 0.6366, 0.6218], ["B", 0.8849, 0.3095, 0.7337], ["B", 0.2589, 0.8942, 0.7998], ["O", 0.923, 0.037, 0.8174], ["Zn", 0.3941, 0.4874, 0.8191], ["O", 0.0052, 0.5199, 0.6222], ["O", 0.3428, 0.1355, 0.9663], ["O", 0.5073, 0.9993, 0.622], ["Zn", 0.8439, 0.0129, 0.9436], ["O", 0.1697, 0.122, 0.9023], ["O", 0.9181, 0.4418, 0.7231], ["O", 0.6732, 0.3405, 0.6217], ["O", 0.9076, 0.9953, 0.9058], ["O", 0.3352, 0.7798, 0.9167], ["B", 0.8201, 0.8988, 0.6361], ["B", 0.1025, 0.4569, 0.8141], ["Zn", 0.46, 0.0455, 0.7074], ["Zn", 0.4408, 0.3091, 0.7812], ["O", 0.6766, 0.1415, 0.6598], ["O", 0.7592, 0.9967, 0.7525], ["O", 0.755, 0.5193, 0.9203], ["O", 0.9074, 0.6635, 0.8812], ["Zn", 0.8289, 0.3707, 0.8251], ["B", 0.7913, 0.6182, 0.8992], ["O", 0.505, 0.4835, 0.7337], ["Zn", 0.4501, 0.4899, 0.893], ["O", 0.4071, 0.2949, 0.8819]]}, "structure_after_r2scan": {"lattice_angstrom": [[9.228, 5.328, 0.0], [-9.228, 5.328, 0.0], [0.0, 0.0, 46.641]], "sites_fractional": [["Si", 0.9975, 0.5009, 0.5876], ["Si", 0.1647, 0.8316, 0.5895], ["Si", 0.9914, 0.9948, 0.5879], ["Si", 0.165, 0.3364, 0.5867], ["Si", 0.3298, 0.6604, 0.587], ["Si", 0.3329, 0.1686, 0.5873], ["Si", 0.4947, 0.491, 0.5868], ["Si", 0.6665, 0.8342, 0.5872], ["Si", 0.4992, 0.0003, 0.5865], ["Si", 0.6654, 0.3312, 0.5875], ["Si", 0.8309, 0.6645, 0.5881], ["Si", 0.8307, 0.1686, 0.5871], ["C", 0.1658, 0.6664, 0.5746], ["C", 0.3306, 0.9993, 0.5751], ["C", 0.161, 0.1643, 0.5756], ["C", 0.3332, 0.4978, 0.5729], ["C", 0.4975, 0.8305, 0.575], ["C", 0.4993, 0.3305, 0.5729], ["C", 0.6626, 0.6638, 0.5751], ["C", 0.8309, 0.0013, 0.5738], ["C", 0.665, 0.1656, 0.5734], ["C", 0.832, 0.4999, 0.574], ["C", 0.9984, 0.8321, 0.575], ["C", 0.9978, 0.3342, 0.5741], ["Si", 0.1663, 0.6668, 0.5339], ["Si", 0.3325, 0.9999, 0.534], ["Si", 0.1651, 0.1659, 0.5341], ["Si", 0.3336, 0.4996, 0.5331], ["Si", 0.4996, 0.8324, 0.5338], ["Si", 0.5001, 0.3328, 0.5332], ["Si", 0.6656, 0.6656, 0.534], ["Si", 0.8331, 0.0006, 0.5335], ["Si", 0.6665, 0.1667, 0.5334], ["Si", 0.8332, 0.5001, 0.5337], ["Si", 1.0, 0.8329, 0.5341], ["Si", 0.9995, 0.3336, 0.5336], ["C", 0.1667, 0.5, 0.5202], ["C", 0.3333, 0.8333, 0.5202], ["C", 0.1667, 1.0, 0.5202], ["C", 0.3333, 0.3333, 0.5202], ["C", 0.5, 0.6667, 0.5202], ["C", 0.5, 0.1667, 0.5202], ["C", 0.6667, 0.5, 0.5202], ["C", 0.8333, 0.8333, 0.5202], ["C", 0.6667, 1.0, 0.5202], ["C", 0.8333, 0.3333, 0.5202], ["C", 0.0, 0.6667, 0.5202], ["C", 0.0, 0.1667, 0.5202], ["Si", 0.1667, 0.5, 0.4796], ["Si", 0.3333, 0.8333, 0.4796], ["Si", 0.1667, 1.0, 0.4796], ["Si", 0.3333, 0.3333, 0.4796], ["Si", 0.5, 0.6667, 0.4796], ["Si", 0.5, 0.1667, 0.4796], ["Si", 0.6667, 0.5, 0.4796], ["Si", 0.8333, 0.8333, 0.4796], ["Si", 0.6667, 1.0, 0.4796], ["Si", 0.8333, 0.3333, 0.4796], ["Si", 0.0, 0.6667, 0.4796], ["Si", 0.0, 0.1667, 0.4796], ["C", 0.1667, 0.6667, 0.4661], ["C", 0.3333, 0.0, 0.4661], ["C", 0.1667, 0.1667, 0.4661], ["C", 0.3333, 0.5, 0.4661], ["C", 0.5, 0.8333, 0.4661], ["C", 0.5, 0.3333, 0.4661], ["C", 0.6667, 0.6667, 0.4661], ["C", 0.8333, 0.0, 0.4661], ["C", 0.6667, 0.1667, 0.4661], ["C", 0.8333, 0.5, 0.4661], ["C", 0.0, 0.8333, 0.4661], ["C", 0.0, 0.3333, 0.4661], ["Si", 0.1667, 0.6667, 0.4256], ["Si", 0.3333, 0.0, 0.4256], ["Si", 0.1667, 0.1667, 0.4256], ["Si", 0.3333, 0.5, 0.4256], ["Si", 0.5, 0.8333, 0.4256], ["Si", 0.5, 0.3333, 0.4256], ["Si", 0.6667, 0.6667, 0.4256], ["Si", 0.8333, 0.0, 0.4256], ["Si", 0.6667, 0.1667, 0.4256], ["Si", 0.8333, 0.5, 0.4256], ["Si", 0.0, 0.8333, 0.4256], ["Si", 0.0, 0.3333, 0.4256], ["C", 1.0, 0.5, 0.4122], ["C", 0.1667, 0.8333, 0.4122], ["C", 0.0, 0.0, 0.4122], ["C", 0.1667, 0.3333, 0.4122], ["C", 0.3333, 0.6667, 0.4122], ["C", 0.3333, 0.1667, 0.4122], ["C", 0.5, 0.5, 0.4122], ["C", 0.6667, 0.8333, 0.4122], ["C", 0.5, 1.0, 0.4122], ["C", 0.6667, 0.3333, 0.4122], ["C", 0.8333, 0.6667, 0.4122], ["C", 0.8333, 0.1667, 0.4122], ["Si", 1.0, 0.5, 0.3716], ["Si", 0.1667, 0.8333, 0.3716], ["Si", 0.0, 0.0, 0.3716], ["Si", 0.1667, 0.3333, 0.3716], ["Si", 0.3333, 0.6667, 0.3716], ["Si", 0.3333, 0.1667, 0.3716], ["Si", 0.5, 0.5, 0.3716], ["Si", 0.6667, 0.8333, 0.3716], ["Si", 0.5, 1.0, 0.3716], ["Si", 0.6667, 0.3333, 0.3716], ["Si", 0.8333, 0.6667, 0.3716], ["Si", 0.8333, 0.1667, 0.3716], ["C", 0.1667, 0.6667, 0.3581], ["C", 0.3333, 0.0, 0.3581], ["C", 0.1667, 0.1667, 0.3581], ["C", 0.3333, 0.5, 0.3581], ["C", 0.5, 0.8333, 0.3581], ["C", 0.5, 0.3333, 0.3581], ["C", 0.6667, 0.6667, 0.3581], ["C", 0.8333, 0.0, 0.3581], ["C", 0.6667, 0.1667, 0.3581], ["C", 0.8333, 0.5, 0.3581], ["C", 0.0, 0.8333, 0.3581], ["C", 0.0, 0.3333, 0.3581], ["H", 0.1667, 0.6667, 0.3352], ["H", 0.3333, 0.0, 0.3352], ["H", 0.1667, 0.1667, 0.3352], ["H", 0.3333, 0.5, 0.3352], ["H", 0.5, 0.8333, 0.3352], ["H", 0.5, 0.3333, 0.3352], ["H", 0.6667, 0.6667, 0.3352], ["H", 0.8333, 0.0, 0.3352], ["H", 0.6667, 0.1667, 0.3352], ["H", 0.8333, 0.5, 0.3352], ["H", 0.0, 0.8333, 0.3352], ["H", 0.0, 0.3333, 0.3352], ["Si", 0.0046, 0.5025, 0.9981], ["Si", 0.1723, 0.8355, 0.0008], ["Si", 0.9988, 0.9974, 0.0003], ["Si", 0.1731, 0.3325, 0.0005], ["Si", 0.331, 0.6626, 0.0009], ["Si", 0.337, 0.1624, 0.0022], ["Si", 0.4973, 0.4981, 0.0006], ["Si", 0.6655, 0.8348, 0.9985], ["Si", 0.4989, 0.001, 0.0013], ["Si", 0.672, 0.3394, 0.9995], ["Si", 0.8325, 0.6613, 0.9998], ["Si", 0.836, 0.1671, 0.9975], ["C", 0.1679, 0.6674, 0.0137], ["C", 0.3355, 0.9996, 0.0159], ["C", 0.1684, 0.164, 0.0134], ["C", 0.3338, 0.4987, 0.0147], ["C", 0.4999, 0.833, 0.013], ["C", 0.5018, 0.3333, 0.0132], ["C", 0.6665, 0.6668, 0.0121], ["C", 0.8328, 0.9988, 0.0129], ["C", 0.6689, 0.1692, 0.0119], ["C", 0.8374, 0.4999, 0.0139], ["C", 0.9999, 0.8304, 0.0124], ["C", 0.0041, 0.3334, 0.0117], ["Si", 0.1665, 0.6666, 0.0539], ["Si", 0.3337, 0.9997, 0.0551], ["Si", 0.1666, 0.166, 0.0541], ["Si", 0.333, 0.4997, 0.0545], ["Si", 0.5001, 0.8333, 0.0538], ["Si", 0.5005, 0.3333, 0.054], ["Si", 0.6666, 0.667, 0.0534], ["Si", 0.8328, 0.9996, 0.0534], ["Si", 0.6675, 0.1675, 0.0533], ["Si", 0.8345, 0.4999, 0.0539], ["Si", 0.9996, 0.8321, 0.0536], ["Si", 0.0007, 0.3334, 0.053], ["C", 0.1667, 0.5, 0.0674], ["C", 0.3333, 0.8333, 0.0674], ["C", 0.1667, 1.0, 0.0674], ["C", 0.3333, 0.3333, 0.0674], ["C", 0.5, 0.6667, 0.0674], ["C", 0.5, 0.1667, 0.0674], ["C", 0.6667, 0.5, 0.0674], ["C", 0.8333, 0.8333, 0.0674], ["C", 0.6667, 1.0, 0.0674], ["C", 0.8333, 0.3333, 0.0674], ["C", 0.0, 0.6667, 0.0674], ["C", 0.0, 0.1667, 0.0674], ["Si", 0.1667, 0.5, 0.108], ["Si", 0.3333, 0.8333, 0.108], ["Si", 0.1667, 1.0, 0.108], ["Si", 0.3333, 0.3333, 0.108], ["Si", 0.5, 0.6667, 0.108], ["Si", 0.5, 0.1667, 0.108], ["Si", 0.6667, 0.5, 0.108], ["Si", 0.8333, 0.8333, 0.108], ["Si", 0.6667, 1.0, 0.108], ["Si", 0.8333, 0.3333, 0.108], ["Si", 0.0, 0.6667, 0.108], ["Si", 0.0, 0.1667, 0.108], ["C", 0.1667, 0.6667, 0.1215], ["C", 0.3333, 0.0, 0.1215], ["C", 0.1667, 0.1667, 0.1215], ["C", 0.3333, 0.5, 0.1215], ["C", 0.5, 0.8333, 0.1215], ["C", 0.5, 0.3333, 0.1215], ["C", 0.6667, 0.6667, 0.1215], ["C", 0.8333, 0.0, 0.1215], ["C", 0.6667, 0.1667, 0.1215], ["C", 0.8333, 0.5, 0.1215], ["C", 0.0, 0.8333, 0.1215], ["C", 0.0, 0.3333, 0.1215], ["Si", 0.1667, 0.6667, 0.162], ["Si", 0.3333, 0.0, 0.162], ["Si", 0.1667, 0.1667, 0.162], ["Si", 0.3333, 0.5, 0.162], ["Si", 0.5, 0.8333, 0.162], ["Si", 0.5, 0.3333, 0.162], ["Si", 0.6667, 0.6667, 0.162], ["Si", 0.8333, 0.0, 0.162], ["Si", 0.6667, 0.1667, 0.162], ["Si", 0.8333, 0.5, 0.162], ["Si", 0.0, 0.8333, 0.162], ["Si", 0.0, 0.3333, 0.162], ["C", 1.0, 0.5, 0.1753], ["C", 0.1667, 0.8333, 0.1753], ["C", 0.0, 0.0, 0.1753], ["C", 0.1667, 0.3333, 0.1753], ["C", 0.3333, 0.6667, 0.1753], ["C", 0.3333, 0.1667, 0.1753], ["C", 0.5, 0.5, 0.1753], ["C", 0.6667, 0.8333, 0.1753], ["C", 0.5, 1.0, 0.1753], ["C", 0.6667, 0.3333, 0.1753], ["C", 0.8333, 0.6667, 0.1753], ["C", 0.8333, 0.1667, 0.1753], ["Si", 1.0, 0.5, 0.2159], ["Si", 0.1667, 0.8333, 0.2159], ["Si", 0.0, 0.0, 0.2159], ["Si", 0.1667, 0.3333, 0.2159], ["Si", 0.3333, 0.6667, 0.2159], ["Si", 0.3333, 0.1667, 0.2159], ["Si", 0.5, 0.5, 0.2159], ["Si", 0.6667, 0.8333, 0.2159], ["Si", 0.5, 1.0, 0.2159], ["Si", 0.6667, 0.3333, 0.2159], ["Si", 0.8333, 0.6667, 0.2159], ["Si", 0.8333, 0.1667, 0.2159], ["C", 0.1667, 0.6667, 0.2295], ["C", 0.3333, 0.0, 0.2295], ["C", 0.1667, 0.1667, 0.2295], ["C", 0.3333, 0.5, 0.2295], ["C", 0.5, 0.8333, 0.2295], ["C", 0.5, 0.3333, 0.2295], ["C", 0.6667, 0.6667, 0.2295], ["C", 0.8333, 0.0, 0.2295], ["C", 0.6667, 0.1667, 0.2295], ["C", 0.8333, 0.5, 0.2295], ["C", 0.0, 0.8333, 0.2295], ["C", 0.0, 0.3333, 0.2295], ["H", 0.1667, 0.6667, 0.2524], ["H", 0.3333, 0.0, 0.2524], ["H", 0.1667, 0.1667, 0.2524], ["H", 0.3333, 0.5, 0.2524], ["H", 0.5, 0.8333, 0.2524], ["H", 0.5, 0.3333, 0.2524], ["H", 0.6667, 0.6667, 0.2524], ["H", 0.8333, 0.0, 0.2524], ["H", 0.6667, 0.1667, 0.2524], ["H", 0.8333, 0.5, 0.2524], ["H", 0.0, 0.8333, 0.2524], ["H", 0.0, 0.3333, 0.2524], ["O", 0.5877, 0.6904, 0.7543], ["B", 0.7078, 0.7635, 0.8749], ["B", 0.9429, 0.4834, 0.6495], ["O", 0.8127, 0.8418, 0.6643], ["O", 0.1421, 0.3228, 0.8669], ["O", 0.0154, 0.4722, 0.8283], ["O", 0.8618, 0.0451, 0.694], ["O", 0.804, 0.8176, 0.853], ["O", 0.2708, 0.9681, 0.8234], ["O", 0.4621, 0.565, 0.8564], ["O", 0.252, 0.7479, 0.8074], ["O", 0.3291, 0.9991, 0.9253], ["O", 0.4971, 0.4766, 0.7838], ["Zn", 0.0857, 0.5839, 0.7193], ["Zn", 0.2489, 0.8178, 0.6604], ["O", 0.7232, 0.8017, 0.7116], ["Zn", 0.4233, 0.7283, 0.735], ["O", 0.7455, 0.1739, 0.7994], ["O", 0.3384, 0.4619, 0.9231], ["B", 0.541, 0.0037, 0.6484], ["Zn", 0.1646, 0.5752, 0.9375], ["O", 0.3376, 0.1913, 0.622], ["O", 0.7929, 0.5941, 0.7283], ["B", 0.2466, 0.4977, 0.6356], ["O", 0.0314, 0.0247, 0.862], ["B", 0.0478, 0.7404, 0.883], ["Zn", 0.0238, 0.1305, 0.7185], ["O", 0.5985, 0.7983, 0.876], ["O", 0.213, 0.3338, 0.9646], ["O", 0.3814, 0.103, 0.6993], ["O", 0.9534, 0.9663, 0.6235], ["B", 0.5273, 0.5366, 0.7564], ["O", 0.6331, 0.4559, 0.6821], ["B", 0.6807, 0.0169, 0.7398], ["O", 0.6246, 0.2555, 0.8282], ["O", 0.52, 0.1565, 0.7817], ["B", 0.8025, 0.9042, 0.6904], ["B", 0.3826, 0.3173, 0.6375], ["O", 0.4164, 0.622, 0.7009], ["O", 0.8248, 0.6657, 0.6233], ["B", 0.8929, 0.7112, 0.7414], ["O", 0.1803, 0.3665, 0.6215], ["O", 0.6912, 0.6521, 0.8933], ["O", 0.4064, 0.7524, 0.8443], ["B", 0.2223, 0.9294, 0.8508], ["O", 0.2283, 0.6733, 0.6905], ["Zn", 0.4303, 0.3057, 0.6997], ["O", 0.1579, 0.8273, 0.6245], ["B", 0.9108, 0.9488, 0.843], ["O", 0.2411, 0.4933, 0.6643], ["Zn", 0.1739, 0.1281, 0.9466], ["O", 0.091, 0.4786, 0.8999], ["B", 0.2277, 0.0338, 0.6973], ["O", 0.1152, 0.7945, 0.8568], ["O", 0.0698, 0.3011, 0.8049], ["Zn", 0.4554, 0.2276, 0.8468], ["O", 0.3312, 0.2647, 0.8218], ["B", 0.7534, 0.5035, 0.9511], ["O", 0.6891, 0.849, 0.6227], ["B", 0.0256, 0.0413, 0.8918], ["O", 0.3294, 0.6471, 0.9661], ["O", 0.4688, 0.9949, 0.9659], ["B", 0.6228, 0.1857, 0.8012], ["O", 0.7371, 0.1626, 0.7338], ["Zn", 0.803, 0.4692, 0.6995], ["B", 0.2964, 0.1411, 0.8896], ["O", 0.4759, 0.4874, 0.9653], ["O", 0.4531, 0.9034, 0.6675], ["O", 0.8158, 0.6357, 0.9646], ["B", 0.1184, 0.4007, 0.884], ["Zn", 0.4784, 0.8228, 0.9468], ["O", 0.2552, 0.5373, 0.817], ["B", 0.3027, 0.6814, 0.824], ["O", 0.9491, 0.5883, 0.6673], ["O", 0.238, 0.7064, 0.7492], ["O", 0.036, 0.7285, 0.7417], ["O", 0.4792, 0.4579, 0.6225], ["B", 0.4848, 0.7029, 0.8593], ["O", 0.6826, 0.3719, 0.9645], ["B", 0.3472, 0.4385, 0.951], ["Zn", 0.5952, 0.595, 0.701], ["Zn", 0.6726, 0.4896, 0.6423], ["O", 0.9994, 0.0017, 0.965], ["O", 0.9818, 0.2398, 0.7464], ["O", 0.2975, 0.0415, 0.87], ["Zn", 0.8942, 0.127, 0.7852], ["O", 0.8697, 0.3447, 0.6608], ["Zn", 0.9915, 0.7878, 0.6515], ["B", 0.2636, 0.8556, 0.9166], ["O", 0.5424, 0.9327, 0.7312], ["B", 0.167, 0.7785, 0.7559], ["O", 0.8359, 0.1617, 0.9632], ["O", 0.0101, 0.5151, 0.9638], ["B", 0.3006, 0.5992, 0.6846], ["O", 0.6574, 0.8459, 0.9628], ["O", 0.2095, 0.8897, 0.7755], ["O", 0.1784, 0.1057, 0.7137], ["B", 0.7861, 0.2183, 0.6459], ["O", 0.206, 0.8683, 0.9664], ["O", 0.1501, 0.9106, 0.6811], ["Zn", 0.1279, 0.1976, 0.8319], ["O", 0.3537, 0.3215, 0.6644], ["O", 0.8626, 0.8111, 0.7533], ["O", 0.8306, 0.1762, 0.6222], ["B", 0.337, 0.9977, 0.9562], ["B", 0.7355, 0.8144, 0.744], ["O", 0.1193, 0.7903, 0.9077], ["O", 0.3176, 0.632, 0.6221], ["B", 0.8828, 0.2701, 0.7341], ["B", 0.2473, 0.8704, 0.802], ["O", 0.9288, 0.016, 0.818], ["Zn", 0.4006, 0.4719, 0.8193], ["O", 0.0022, 0.5089, 0.6228], ["O", 0.3383, 0.1344, 0.9663], ["O", 0.5003, 0.9976, 0.6211], ["Zn", 0.8376, 0.0066, 0.9443], ["O", 0.1689, 0.1127, 0.904], ["O", 0.9165, 0.4005, 0.7224], ["O", 0.6717, 0.3319, 0.6219], ["O", 0.906, 0.9965, 0.9063], ["O", 0.3271, 0.774, 0.918], ["B", 0.8176, 0.8887, 0.6361], ["B", 0.1029, 0.4307, 0.816], ["Zn", 0.5076, 0.0306, 0.7011], ["Zn", 0.4401, 0.2742, 0.7854], ["O", 0.6629, 0.1185, 0.6605], ["O", 0.7534, 0.957, 0.7538], ["O", 0.7518, 0.5056, 0.9213], ["O", 0.903, 0.6458, 0.8821], ["Zn", 0.8288, 0.3318, 0.8289], ["B", 0.7896, 0.604, 0.9004], ["O", 0.4866, 0.4476, 0.7336], ["Zn", 0.4602, 0.4741, 0.894], ["O", 0.4153, 0.2735, 0.8865]]}, "definitions": "The barrier for holes is the channel's valence edge less the insulator's, and that for electrons is the insulator's conduction edge less the channel's. By our own rule, the glass's valence edge passes over one filled level for every 20 anions, which in oxides usually puts it 0.2 to 0.7 eV under the highest, and with nitrogen can put it further. Its conduction edge passes over up to as many empty levels that are spread over fewer than ten atoms.", "run_times": ["r²SCAN and HSE06 on the channel's crystal (8 atoms): 8 s on 16 vCPUs (Intel Xeon).", "melt, quench and vibrations of the glass with PET-MAD, 6 runs (138 atoms): 1,757 to 4,021 s each on 4 vCPUs (AMD EPYC, Intel Xeon).", "r²SCAN relaxation of the glass in the DFT code, 6 runs (138 atoms): 434 to 750 s each on 16 vCPUs (Intel Xeon).", "levels of the glass in the DFT code, once with HSE06 and twice with dielectric-dependent PBE0, 6 runs (138 atoms): 511 to 1,264 s each on 16 vCPUs (Intel Xeon).", "melt and quench of the insulator on the channel with PET-MAD, 10 runs (302 atoms): 878 to 2,136 s each on 16 vCPUs (AMD EPYC, Intel Xeon).", "r²SCAN relaxation of the stack in the DFT code, 10 runs (398 atoms): 203 to 544 s each on 16 vCPUs (Intel Xeon)."]}